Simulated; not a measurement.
{"formula": "Sc3Zr2Zn", "space_group": "P4/mmm", "property": "magnetic moments under pressure", "method": {"name": "r²SCAN, from cells of slightly less and more volume with the shape and atoms relaxed, at 0 K", "program": "dft", "known_error": "In our tests of r²SCAN on three strongly magnetic metals, the net moment's fall with pressure was within 12% of the measured one in two of them, but three times too small in YFe₂, and in 29 crystals whose d ln m/d ln V was 1 or more, another meta-GGA found no magnetic order in half, and typically differed by a factor of two in the rest."}, "caution": "The crystal's structure or ground state is in some doubt; see the notes after the results.", "structure": {"cell": {"a": 3.227, "c": 12.688}, "sites": [["Sc", "1a", 0, 0, 0], ["Sc", "2g", 0, 0, 0.3583], ["Zr", "2h", 0.5, 0.5, 0.1816], ["Zn", "1d", 0.5, 0.5, 0.5]], "relaxed_in": "r²SCAN", "starting_structure": "a calculated one from the Alexandria database"}, "values": {"log_moment_slope_with_log_volume": 7.45, "hydrostatic_bulk_modulus_GPa": 71.4}, "ground_state": {"method": "r²SCAN", "program": "dft", "energy_above_hull_meV_per_atom": 45, "magnetic_order": "antiferromagnetic"}, "notes_on_the_results": {"notes": ["With 2% less and more volume (steps of 0.02 in ln V), and the shape and atoms relaxed, in the same magnetic order, the pressure changes by +1.46 and −1.40 GPa, which is a bulk modulus of 71.4 GPa. Each 1% of volume changes a by 0.33% and c by 0.35%.", "The integral of the spin density's size, which is 0.24 μB per atom, changes by −17.86% when squeezed and by +11.94% when stretched, so d ln m/d ln V is 7.45.", "The remaining notes are on the crystal's structure and ground state.", "Only some starts reach its moments, and DFT often gives such a metal moments that the real one lacks, so this one's may not be real."]}, "run_times": {"this_property": ["r²SCAN relaxation in a fixed cell, 5 runs (12 atoms, 324 k-points, spin-polarised): from 21 s (1 step) to 2.0 min (3 steps) on 16 vCPUs, summing to 4.2 min."]}}